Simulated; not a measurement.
{"formula": "La6Ir3In", "space_group": "P2_1/m", "property": "plasma frequency and Fermi velocity", "method": {"name": "r²SCAN", "program": "The DFT code and BoltzTraP2 26.3.1", "known_error": "In our tests on 28 metals, its plasma frequencies missed the measured ones by 13% in the median and were mostly too high, most of all in the magnets Fe and FeSn, at 1.7 and 2.6 times the measured."}, "notes": ["BoltzTraP2 interpolated the bands from 14783 irreducible k-points. The sums over the Fermi surface are at 300 K, without spin–orbit coupling. The plasma frequency is Drude's, unscreened. All electrons are taken to have one mean free path λ, which isn't calculated. Correlations that make electrons heavier are left out."], "structure": {"cell": {"a": 12.146, "b": 4.246, "c": 12.6, "beta": 107.75}, "sites": [["La", "2e", 0.0296, 0.25, 0.3927], ["La", "2e", 0.1068, 0.25, 0.947], ["La", "2e", 0.3525, 0.25, 0.5326], ["La", "2e", 0.5782, 0.25, 0.9166], ["La", "2e", 0.7133, 0.25, 0.2348], ["La", "2e", 0.7947, 0.25, 0.7426], ["Ir", "2e", 0.0424, 0.25, 0.1635], ["Ir", "2e", 0.3413, 0.25, 0.9178], ["Ir", "2e", 0.8195, 0.25, 0.5059], ["In", "2e", 0.4485, 0.25, 0.3022]], "relaxed_in": "r²SCAN", "starting_structure": "a calculated one from the Alexandria database"}, "values": {"plasma_frequency_eV": 1.58, "rms_fermi_velocity_1e5_m_per_s": 2.22, "resistivity_times_mean_free_path_1e-16_ohm_m2": 47.9, "lowest_plasma_frequency_eV": 1.34, "highest_plasma_frequency_eV": 1.82, "resistivity_times_mean_free_path_along_best_axis_1e-16_ohm_m2": 37.7, "resistivity_times_mean_free_path_along_worst_axis_1e-16_ohm_m2": 63.3}, "ground_state": {"method": "r²SCAN", "program": "dft", "energy_above_hull_meV_per_atom": 15, "magnetic_order": "none"}, "notes_on_the_results": {"notes": ["The plasma frequency is 1.82 eV along b, 1.55 at 14° from c and 1.34 at 14° from the normal to the bc plane, with a root mean square of 1.58. On their own k-mesh, these sums have 0.60 states per eV and atom at the Fermi level.", "The resistivity times λ is 37.7 × 10⁻¹⁶ Ω m² along b, 49.3 at 13° from c and 63.3 at 13° from the normal to the bc plane, with a harmonic mean of 47.9."]}, "run_times": {"this_property": ["r²SCAN single point with band energies, 39 runs (20 atoms, 80 k-points): from 20 s (bands at 39 k-points) to 6.4 min (bands at 778 k-points) on 16 vCPUs, summing to 1.7 h.", "BoltzTraP2, band interpolation and Boltzmann transport, 5 runs (20 atoms, 12 bands): from 2 s (39 irreducible k-points) to 18 s (1,909 irreducible k-points) on 4 vCPUs (AMD EPYC), summing to 31 s.", "BoltzTraP2, band interpolation and Boltzmann transport, 2 runs (20 atoms, 12 bands): 75 s (5,280 irreducible k-points) and 14 min (14,783 irreducible k-points) on 32 vCPUs (Intel Xeon).", "Together these used 36 vCPU-hours."]}}